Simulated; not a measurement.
{"formula": "Sc7NCl12", "space_group": "R-3", "property": "phonon spectrum", "method": {"name": "harmonic phonons by finite displacements in r²SCAN", "program": "Our DFT code for the forces and phonopy 4.13 for the interpolation, with our own scripts for the force constants and sums", "known_error": "In our tests of r²SCAN, 11 of 136 crystals with a measured structure had an imaginary mode, and in 7 crystals whose lowest mode was at 20i to 73i cm⁻¹, VASP's lay within 9 cm⁻¹ of it."}, "notes": ["The force constants are from frozen waves at 4 distinct wavevectors, on a superlattice that is at least 16 Å across.", "The electrons are smeared by 0.15 eV, which weakens any anomaly that comes from the Fermi surface.", "The zone's boundary is listed only where a wave doubles the cell.", "The forces are those of its calculated ferrimagnetic order at 0 K.", "The k-points can move a metal's low modes far: in our tests a denser mesh raised one by half in one metal, and made a large imaginary one real in another.", "The spectrum is that of this magnetic state, and weak moments that the real metal lacks could hide an instability.", "The dispersion's lines are in the reciprocal axes of the conventional cell, and run from Γ up to the wave that doubles the primitive cell. A point with * is interpolated, which is least sure for the lowest branches, and can make a real mode imaginary.", "A negative frequency is an imaginary one.", "Wavevectors q are in the reciprocal axes of the conventional cell. After ≡ comes the shortest equivalent one.", "The remaining notes are on the crystal's structure and ground state.", "Without a U, r²SCAN can turn an insulating oxide or halide with moments into a metal.", "r²SCAN can give a metal moments that are too large, or that the real one lacks, and can choose the wrong order."], "caution": "Some of these results are doubtful; see the notes after them.", "structure": {"cell": {"a": 12.966, "c": 8.782}, "sites": [["Sc", "3a", 0, 0, 0], ["Sc", "18f", 0.0432, 0.1581, 0.3574], ["N", "3b", 0, 0, 0.5], ["Cl", "18f", 0.0242, 0.5859, 0.1625], ["Cl", "18f", 0.0499, 0.1786, 0.8313]], "relaxed_in": "r²SCAN", "starting_structure": "a calculated one from the Materials Project"}, "values": {"has_imaginary_modes": true, "most_imaginary_frequency_cm-1": -115, "most_imaginary_at": "q = (0, 1/2, 1) ≡ (1/2, 1/2, 0)", "highest_frequency_cm-1": 485, "optical_frequencies_at_gamma_cm-1": [-114, 96, 102, 102, 117, 117, 120, 120, 122, 126, 127, 127, 142, 142, 142, 145, 150, 150, 179, 179, 184, 184, 198, 198, 198, 210, 210, 212, 212, 214, 225, 225, 228, 229, 229, 234, 258, 258, 266, 267, 268, 268, 268, 268, 286, 297, 297, 303, 306, 321, 321, 324, 324, 328, 476, 484, 484], "frequencies_at_zone_boundary_cm-1": {"q = (0, 1/2, 1) ≡ (1/2, 1/2, 0)": [-115, 58, 63, 68, 82, 91, 99, 102, 108, 118, 120, 126, 128, 136, 136, 139, 145, 150, 151, 154, 155, 179, 180, 181, 183, 184, 201, 204, 204, 207, 208, 209, 217, 219, 223, 228, 228, 230, 233, 256, 257, 264, 266, 266, 268, 268, 268, 288, 289, 295, 299, 303, 320, 322, 323, 330, 334, 477, 482, 484], "q = (1/2, 0, 1/2)": [47, 58, 60, 66, 71, 83, 91, 111, 113, 113, 122, 127, 128, 131, 134, 141, 146, 147, 149, 151, 153, 176, 179, 182, 184, 198, 198, 200, 201, 205, 206, 213, 216, 218, 223, 225, 227, 232, 239, 253, 255, 264, 266, 268, 270, 278, 282, 286, 287, 291, 301, 301, 307, 308, 318, 340, 342, 477, 483, 485], "q = (0, 0, 3/2) ≡ (0, 1, 1/2)": [55, 61, 62, 62, 91, 95, 95, 115, 115, 121, 124, 124, 126, 138, 138, 140, 141, 153, 153, 154, 154, 170, 182, 182, 187, 187, 189, 201, 204, 204, 208, 208, 213, 213, 225, 226, 229, 229, 240, 251, 251, 264, 266, 266, 276, 280, 280, 281, 285, 287, 287, 298, 306, 306, 328, 351, 351, 477, 483, 483]}, "dispersion_cm-1": {"(ζ, 0, 0)": {"ζ = 0": [-114, 0, 0, 0, 96, 102, 102, 117, 117, 120, 120, 122, 126, 127, 127, 142, 142, 142, 145, 150, 150, 179, 179, 184, 184, 197, 197, 198, 210, 210, 212, 212, 214, 225, 225, 229, 229, 229, 234, 258, 258, 267, 267, 268, 268, 268, 268, 286, 297, 297, 303, 306, 321, 321, 324, 324, 328, 476, 484, 484], "ζ = 3/4*": [-115, 58, 61, 74, 76, 92, 97, 106, 110, 118, 122, 123, 127, 132, 138, 141, 146, 149, 151, 153, 154, 178, 182, 183, 184, 186, 195, 201, 203, 207, 211, 213, 217, 221, 222, 226, 227, 229, 233, 257, 257, 265, 266, 267, 267, 268, 269, 284, 292, 297, 300, 305, 319, 320, 325, 331, 332, 477, 483, 484], "ζ = 1*": [-115, 66, 68, 74, 74, 92, 92, 108, 108, 120, 123, 123, 129, 129, 139, 143, 147, 150, 150, 154, 154, 177, 183, 184, 184, 189, 189, 201, 201, 207, 212, 212, 220, 220, 223, 227, 227, 227, 233, 257, 257, 264, 266, 266, 266, 268, 268, 281, 292, 298, 298, 304, 320, 320, 324, 333, 333, 477, 483, 483], "ζ = 3/2": [-115, 58, 63, 68, 82, 91, 99, 102, 108, 118, 120, 126, 128, 136, 136, 139, 145, 150, 151, 154, 155, 179, 180, 181, 183, 184, 201, 204, 204, 207, 208, 209, 217, 219, 223, 228, 228, 230, 233, 256, 257, 264, 266, 266, 268, 268, 268, 288, 289, 295, 299, 303, 320, 322, 323, 330, 334, 477, 482, 484]}, "(ζ, ζ, 0)": {"ζ = 0": [-114, 0, 0, 0, 96, 102, 102, 117, 117, 120, 120, 122, 126, 127, 127, 142, 142, 142, 145, 150, 150, 179, 179, 184, 184, 197, 197, 198, 210, 210, 212, 212, 214, 225, 225, 229, 229, 229, 234, 258, 258, 267, 267, 268, 268, 268, 268, 286, 297, 297, 303, 306, 321, 321, 324, 324, 328, 476, 484, 484], "ζ = 1/3*": [-115, 45, 49, 70, 78, 98, 101, 102, 111, 118, 121, 122, 128, 133, 137, 139, 145, 147, 150, 153, 155, 179, 180, 182, 182, 187, 201, 202, 205, 206, 211, 212, 216, 220, 222, 227, 228, 230, 234, 257, 258, 265, 266, 266, 268, 268, 268, 288, 290, 297, 302, 305, 318, 321, 324, 329, 332, 477, 483, 484], "ζ = 1/2": [-115, 58, 63, 68, 82, 91, 99, 102, 108, 118, 120, 126, 128, 136, 136, 139, 145, 150, 151, 154, 155, 179, 180, 181, 183, 184, 201, 204, 204, 207, 208, 209, 217, 219, 223, 228, 228, 230, 233, 256, 257, 264, 266, 266, 268, 268, 268, 288, 289, 295, 299, 303, 320, 322, 323, 330, 334, 477, 482, 484]}, "(0, 0, ζ)": {"ζ = 0": [-114, 0, 0, 0, 96, 102, 102, 117, 117, 120, 120, 122, 126, 127, 127, 142, 142, 142, 145, 150, 150, 179, 179, 184, 184, 197, 197, 198, 210, 210, 212, 212, 214, 225, 225, 229, 229, 229, 234, 258, 258, 267, 267, 268, 268, 268, 268, 286, 297, 297, 303, 306, 321, 321, 324, 324, 328, 476, 484, 484], "ζ = 3/4*": [-80, 72, 73, 73, 77, 77, 77, 114, 114, 118, 119, 119, 135, 135, 136, 139, 145, 148, 148, 151, 151, 178, 183, 183, 184, 196, 196, 200, 200, 206, 208, 208, 215, 221, 221, 230, 231, 231, 231, 256, 256, 265, 266, 266, 268, 274, 274, 277, 296, 296, 299, 308, 313, 313, 321, 334, 334, 477, 484, 484], "ζ = 1*": [-115, 66, 68, 74, 74, 92, 92, 108, 108, 120, 123, 123, 129, 129, 139, 143, 147, 150, 150, 154, 154, 177, 183, 184, 184, 189, 189, 201, 201, 207, 212, 212, 220, 220, 223, 227, 227, 227, 233, 257, 257, 264, 266, 266, 266, 268, 268, 281, 292, 298, 298, 304, 320, 320, 324, 333, 333, 477, 483, 483], "ζ = 3/2": [55, 61, 62, 62, 91, 95, 95, 115, 115, 121, 124, 124, 126, 138, 138, 140, 141, 153, 153, 154, 154, 170, 182, 182, 187, 187, 189, 201, 204, 204, 208, 208, 213, 213, 225, 226, 229, 229, 240, 251, 251, 264, 266, 266, 276, 280, 280, 281, 285, 287, 287, 298, 306, 306, 328, 351, 351, 477, 483, 483]}}, "density_of_states": {"bin_width_cm-1": 25, "percent_of_modes": [0, 1, 4, 4, 8, 12, 4, 10, 13, 7, 12, 7, 7, 4, 0, 0, 0, 0, 0, 5], "percent_imaginary": 1.2}, "mean_frequency_cm-1": null, "zero_point_energy_meV_per_atom": null, "vibrational_entropy_J_per_K_mol_atoms": null, "isochoric_heat_capacity_J_per_K_mol_atoms": null}, "ground_state": {"method": "r²SCAN", "program": "our DFT code", "energy_above_hull_meV_per_atom": 0, "magnetic_order": "ferrimagnetic"}, "notes_on_the_results": {"notes": ["The imaginary modes weren't calculated again with more k-points, although too few can make one where the bands are steep.", "There are imaginary modes at 2 of the 4 wavevectors that were calculated. The lowest calculated mode is 115i cm⁻¹ at q = (0, 1/2, 1) ≡ (1/2, 1/2, 0). It has 70% of its kinetic energy on Sc and 29% on Cl. Sc moves furthest. So in r²SCAN the crystal would distort at 0 K, but that functional can invent such a mode in a magnetic metal. In our test it gave a stable ferromagnet (hcp Co) a mode of about 250i cm⁻¹ in two codes, where PBEsol has a real one at 266 cm⁻¹.", "The sums over the modes don't count as values, since they need every mode to be real. With every imaginary mode, which is 1.2% of all, taken as a real one of the same size, the sums over the zone give a mean frequency of 213 cm⁻¹, a zero-point energy of 39.6 meV per atom, and at 298 K an entropy of 28.5 and a heat capacity of 22.6 J/(K·mol of atoms). The lowest gap in the spectrum runs from 156 to 170 cm⁻¹.", "It's calculated as a metal, without LO–TO splitting, so if the real crystal has a gap, the top of each band of modes may be too low."]}, "run_times": {"this_property": ["Our DFT code, r²SCAN single point, 97 runs (spin-polarised): from 22 s (20 atoms, 128 k-points) to 3.9 min (40 atoms, 64 k-points) on 16 vCPUs, summing to 3.5 h.", "phonopy, phonon spectrum and thermal properties from given force constants (20 atoms): 2 s on 4 vCPUs (Intel Xeon).", "phonopy, phonon density of states from given force constants (20 atoms): 1 s on 4 vCPUs (Intel Xeon).", "phonopy, phonon dispersion from given force constants (20 atoms): 1 s on 4 vCPUs (Intel Xeon).", "Together these used 56 vCPU-hours."]}}